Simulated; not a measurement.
{"series": "Ions by the loss of Me from HfMe(NMe2)ₙ, in the gas", "what_changes": "the number of NMe2 ligands, n", "about": "These values are gathered from the members' own records, and the series may have further members that aren't given here. A pair of members is compared in the methods that have both. The methods disagree on it if two put it in opposite orders, each by more than any stated margin, and it's otherwise too close to tell if one is within that margin. Signs are counted likewise. A percentage is null where the mean size is within the margin. Agreement between methods doesn't show that they're right.", "quantities": [{"quantity": "the threshold at 0 K of dissociative attachment, with the electron on what is lost, in eV", "methods_and_checks": ["A threshold is the least energy that an electron has to bring for the parts at rest, with no barrier or resonance calculated, and a negative one means that the step gives out energy. Single points in PySCF, in a triple-zeta basis with diffuse functions (quadruple zeta for CCSD(T)), on ωB97X-D3(BJ) structures, with a shared spin–orbit shift and, unless the value is vertical, zero-point energy. A member may never have been made. Each ion has the lowest form that any start reached. Other isomers weren't searched for, and may lie lower. Thresholds of attachment aren't checked against measurements."], "members": [{"member": "e⁻ + HfMe → Hf + CH3⁻", "note": "One determinant may give only part of the spin–orbit lowering of the free Hf, so thresholds that produce it may be too high.", "ωB97M-V": 2.92, "PBE0-D3(BJ)": 3.03, "r²SCAN-D4": 3.02, "B2GP-PLYP-D3(BJ)": 2.98, "CCSD(T)": 2.91}, {"member": "e⁻ + HfMe(NMe2) → Hf(NMe2) + CH3⁻", "ωB97M-V": 2.97, "PBE0-D3(BJ)": 3.04, "r²SCAN-D4": 3.08, "B2GP-PLYP-D3(BJ)": 3.07, "CCSD(T)": 3.0}, {"member": "e⁻ + HfMe(NMe2)2 → Hf(NMe2)2 + CH3⁻", "ωB97M-V": 2.86, "PBE0-D3(BJ)": 3.13, "r²SCAN-D4": 3.31, "B2GP-PLYP-D3(BJ)": 2.96}], "agreement": {"margin": 0.05, "all methods": {"on_each_member's_sign": {"agree": 3, "disagree": 0}, "on_each_pair's_order": {"agree": 0, "disagree": 2, "too_close_to_tell": 1}}, "PBE0-D3(BJ) against ωB97M-V": {"on_each_member's_sign": {"agree": 3, "disagree": 0}, "on_each_pair's_order": {"agree": 0, "disagree": 2, "too_close_to_tell": 1}, "mean_difference": 0.15, "mean_absolute_difference_as_percent_of_the_mean_size": 5.1, "mean_absolute_difference_in_changes_between_members_as_percent_of_their_mean_size": 181.8}, "r²SCAN-D4 against ωB97M-V": {"on_each_member's_sign": {"agree": 3, "disagree": 0}, "on_each_pair's_order": {"agree": 0, "disagree": 2, "too_close_to_tell": 1}, "mean_difference": 0.22, "mean_absolute_difference_as_percent_of_the_mean_size": 7.5, "mean_absolute_difference_in_changes_between_members_as_percent_of_their_mean_size": 318.2}, "B2GP-PLYP-D3(BJ) against ωB97M-V": {"on_each_member's_sign": {"agree": 3, "disagree": 0}, "on_each_pair's_order": {"agree": 1, "disagree": 0, "too_close_to_tell": 2}, "mean_difference": 0.0867, "mean_absolute_difference_as_percent_of_the_mean_size": 3.0, "mean_absolute_difference_in_changes_between_members_as_percent_of_their_mean_size": 36.4}, "CCSD(T) against ωB97M-V": {"on_each_member's_sign": {"agree": 2, "disagree": 0}, "on_each_pair's_order": {"agree": 0, "disagree": 0, "too_close_to_tell": 1}, "mean_difference": 0.01, "mean_absolute_difference_as_percent_of_the_mean_size": 0.7, "mean_absolute_difference_in_changes_between_members_as_percent_of_their_mean_size": 80.0}}}, {"quantity": "the threshold at 0 K of dissociative ionisation, in eV", "methods_and_checks": ["A threshold is the least energy that an electron has to bring for the parts at rest, with no barrier or resonance calculated, and a negative one means that the step gives out energy. Single points in PySCF, in a triple-zeta basis with diffuse functions (quadruple zeta for CCSD(T)), on ωB97X-D3(BJ) structures, with a shared spin–orbit shift and, unless the value is vertical, zero-point energy. A member may never have been made. Each ion has the lowest form that any start reached. Other isomers weren't searched for, and may lie lower. The check that follows covers only the members that are marked as within it. On 16 measured thresholds of dissociative ionisation (of halomethanes, three hydrides and three carbonyls), ωB97M-V is off by a mean of 0.25 eV (2.1%), which passes the limit of 3% that was set beforehand, as do its trends."], "members": [{"member": "e⁻ + HfMe → Hf⁺ + CH3 + 2 e⁻", "note": "In ωB97M-V, Hf⁺ is a mixture of spins (⟨S²⟩ is 0.91, against 0.75 for a pure doublet), and no energy is corrected for that. One determinant may give only part of the spin–orbit lowering of the free Hf⁺, so thresholds that produce it may be too high.", "ωB97M-V": 9.43, "PBE0-D3(BJ)": 9.53, "r²SCAN-D4": 9.44, "B2GP-PLYP-D3(BJ)": 9.43, "CCSD(T)": 9.4}, {"member": "e⁻ + HfMe(NMe2) → Hf(NMe2)⁺ + CH3 + 2 e⁻", "note": "In the reference determinant of CCSD(T), Hf(NMe2)⁺ is a mixture of spins (⟨S²⟩ is 0.42, against 0.00 for a pure singlet), which makes CCSD(T) less sure.", "ωB97M-V": 8.92, "PBE0-D3(BJ)": 8.87, "r²SCAN-D4": 8.83, "B2GP-PLYP-D3(BJ)": 8.82, "CCSD(T)": 8.98}, {"member": "e⁻ + HfMe(NMe2)2 → Hf(NMe2)2⁺ + CH3 + 2 e⁻", "ωB97M-V": 8.79, "PBE0-D3(BJ)": 8.67, "r²SCAN-D4": 8.62, "B2GP-PLYP-D3(BJ)": 8.63}], "agreement": {"margin": 0.05, "all methods": {"on_each_member's_sign": {"agree": 3, "disagree": 0}, "on_each_pair's_order": {"agree": 3, "disagree": 0}}, "PBE0-D3(BJ) against ωB97M-V": {"on_each_member's_sign": {"agree": 3, "disagree": 0}, "on_each_pair's_order": {"agree": 3, "disagree": 0}, "mean_difference": -0.0233, "mean_absolute_difference_as_percent_of_the_mean_size": 1.0, "mean_absolute_difference_in_changes_between_members_as_percent_of_their_mean_size": 34.4}, "r²SCAN-D4 against ωB97M-V": {"on_each_member's_sign": {"agree": 3, "disagree": 0}, "on_each_pair's_order": {"agree": 3, "disagree": 0}, "mean_difference": -0.0833, "mean_absolute_difference_as_percent_of_the_mean_size": 1.0, "mean_absolute_difference_in_changes_between_members_as_percent_of_their_mean_size": 28.1}, "B2GP-PLYP-D3(BJ) against ωB97M-V": {"on_each_member's_sign": {"agree": 3, "disagree": 0}, "on_each_pair's_order": {"agree": 3, "disagree": 0}, "mean_difference": -0.0867, "mean_absolute_difference_as_percent_of_the_mean_size": 1.0, "mean_absolute_difference_in_changes_between_members_as_percent_of_their_mean_size": 25.0}, "CCSD(T) against ωB97M-V": {"on_each_member's_sign": {"agree": 2, "disagree": 0}, "on_each_pair's_order": {"agree": 1, "disagree": 0}, "mean_difference": 0.015, "mean_absolute_difference_as_percent_of_the_mean_size": 0.5, "mean_absolute_difference_in_changes_between_members_as_percent_of_their_mean_size": 17.6}}}]}